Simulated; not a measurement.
{"formula": "Li5ReN4", "space_group": "Pmmn", "property": "lattice thermal conductivity", "of": {"temperature_K": 600}, "method": {"name": "the phonons' Boltzmann equation with three-phonon, four-phonon and isotope scattering, and wave-like tunnelling between branches, on forces from r²SCAN", "program": "The DFT code, phono3py 4.13 and FourPhonon 1.3, with our own scripts for the force constants", "known_error": "In our test of r²SCAN near 300 K on 7 crystals with such strongly damped phonons, it was typically a factor of 1.4 from the measured value, and mostly too low."}, "notes": ["The crystal is taken as perfectly ordered, and any mixing of its elements on one kind of site, as in a solid solution, would usually lower the conductivity, and greatly if their masses differ widely.", "The conductivity is a mean over directions, for the perfect lattice as it is at 0 K, whether or not that survives to this temperature.", "The force constants were fitted to the forces in 70 randomly displaced supercells, with Born charges found by perturbation theory with r²SCAN.", "The strongest bonds set the cubic forces' share, which says little of a loosely held atom.", "The carriers' medians are weighted by the heat that each mode carries, and that of the free path needn't be the product of the other two. These medians follow whichever modes still carry the heat, so more scattering can raise them.", "Branches are counted from the lowest at each wavevector.", "The phonons' mesh has 315 wavevectors, and a listed mode's share of the heat is that of all its equivalent wavevectors together. The modes nearest Γ also stand for the longer waves that the mesh misses, so their shares, and those of the lowest frequencies, depend on the mesh.", "Tunnelling between branches is in the conductivity, and is left out of the shares of the heat and of the medians.", "An element's sites are numbered in the order in which the structure lists them.", "Wavevectors q are in the reciprocal axes of the conventional cell.", "The values leave out spin–orbit coupling.", "The remaining notes are on the crystal's structure and ground state.", "The gap in r²SCAN is typically 20 to 30% too narrow, by our tests."], "caution": "Some of these results are doubtful; see the notes after them.", "values": {"conductivity_W_per_m_K": 3.9, "conductivity_by_axis_W_per_m_K": {"a": 4.1, "b": 3.7, "c": 4.0}, "isotopically_pure_conductivity_W_per_m_K": 3.9, "conductivity_in_100_nm_grains_W_per_m_K": 3.1, "conductivity_by_axis_within_one_100_nm_grain_W_per_m_K": {"a": 3.1, "b": 3.1, "c": 2.9}, "frequency_below_which_heat_is_carried_in_100_nm_grains_cm-1": {"50%": 75, "90%": 277}, "percent_of_heat_by_the_lowest_three_branches_in_100_nm_grains": 74, "lattice_thermal_diffusivity_mm2_per_s": 1.1, "isochoric_heat_capacity_MJ_per_m3_K": 3.48, "heat_carriers": {"median_free_path_nm": 21, "median_speed_km_per_s": 3.1, "median_lifetime_ps": 6.3, "percent_of_heat_capacity_that_carries_half_the_heat": 0.63}, "frequency_below_which_heat_is_carried_cm-1": {"50%": 66, "90%": 139}, "percent_of_heat_by_frequency_cm-1": {"0 to 50": 34, "50 to 100": 45, "100 to 150": 11, "150 to 200": 0, "200 to 250": 2, "250 to 300": 1, "300 to 350": 2, "350 to 400": 1, "over 400": 4}, "percent_of_heat_by_branch": {"1": 37, "2": 23, "3": 20, "4": 5, "5": 4, "6": 1, "7 to 60": 10}, "modes_that_carry_the_most_heat": [{"branch": 1, "at": "q = (0, 0, 1/9)", "equivalent_wavevectors": 2, "frequency_cm-1": 23, "speed_km_per_s": 3.0, "lifetime_ps": 92, "percent_of_heat": 4.8}, {"branch": 1, "at": "q = (1/7, 0, 1/9)", "equivalent_wavevectors": 4, "frequency_cm-1": 36, "speed_km_per_s": 3.3, "lifetime_ps": 36, "percent_of_heat": 4.3}, {"branch": 1, "at": "q = (1/7, 0, 0)", "equivalent_wavevectors": 2, "frequency_cm-1": 22, "speed_km_per_s": 3.1, "lifetime_ps": 73, "percent_of_heat": 3.9}, {"branch": 3, "at": "q = (1/7, 0, 0)", "equivalent_wavevectors": 2, "frequency_cm-1": 41, "speed_km_per_s": 5.5, "lifetime_ps": 16, "percent_of_heat": 2.6}, {"branch": 3, "at": "q = (0, 0, 1/9)", "equivalent_wavevectors": 2, "frequency_cm-1": 43, "speed_km_per_s": 5.4, "lifetime_ps": 14, "percent_of_heat": 2.5}, {"branch": 2, "at": "q = (1/7, 1/5, 1/9)", "equivalent_wavevectors": 8, "frequency_cm-1": 50, "speed_km_per_s": 3.4, "lifetime_ps": 9.8, "percent_of_heat": 2.5}, {"branch": 3, "at": "q = (1/7, 0, 1/9)", "equivalent_wavevectors": 4, "frequency_cm-1": 55, "speed_km_per_s": 4.9, "lifetime_ps": 7.4, "percent_of_heat": 1.9}, {"branch": 3, "at": "q = (1/7, 1/5, 0)", "equivalent_wavevectors": 4, "frequency_cm-1": 70, "speed_km_per_s": 5.2, "lifetime_ps": 5.4, "percent_of_heat": 1.9}], "heat_capacity_weighted_anharmonic_linewidth_percent_of_frequency": 4.9, "cubic_forces_at_classical_thermal_displacements_percent_of_harmonic": 24, "four_phonon_percent_of_heat_carrying_phonons_scattering": 8, "tunnelling_percent_of_conductivity": 16}, "structure": {"origin_choice": 2, "cell": {"a": 6.602, "b": 6.683, "c": 4.866}, "sites": [["Li", "2a", 0.25, 0.25, 0.1983], ["Li", "8g", 0.0127, 0.5514, 0.2553], ["Re", "2b", 0.25, 0.75, 0.7775], ["N", "4e", 0.25, 0.5219, 0.9815], ["N", "4f", 0.5204, 0.25, 0.427]], "relaxed_in": "r²SCAN", "starting_structure": "a calculated one from the Materials Project"}, "ground_state": {"method": "r²SCAN", "program": "dft", "energy_above_hull_meV_per_atom": 0, "magnetic_order": "none"}, "notes_on_the_results": {"notes": ["The conductivity would be 8% higher without four-phonon scattering, and unchanged in the relaxation-time approximation.", "Our own correction for the longest sound waves, which phono3py's mesh samples poorly, gives 13% of the conductivity.", "The grains' walls are taken to scatter every phonon. The conductivity in grains includes 0.63 W/(m K) of tunnelling, which was calculated again with the walls' scattering added to the modes' widths. The values by axis within one grain include tunnelling.", "Tunnelling isn't calculated again for the mean values without four-phonon scattering and with one isotope of each element, but is held at 0.63 W/(m K).", "By the fitted force constants, the lowest optical mode at Γ is 119 cm⁻¹, moving the atoms mostly along b, with 72% of its kinetic energy on Re and 22% on N (21% on N1); and the lowest mode of the waves that double the cell, at q = (0, 0, 1/2), is 73 cm⁻¹, moving the atoms mostly along a, with 70% of its kinetic energy on Re, 20% on N (10% on N1) and 11% on Li. A mode can be low because its atoms are heavy, so these shares needn't show which atom is held most loosely.", "At 600 K its phonons are strongly damped. Heat then also shifts their frequencies, which is left out, and can change the value by a third or more.", "A separate calculation of its harmonic spectrum, by frozen waves, found no imaginary mode at its own wavevectors."]}, "run_times": {"this_property": ["Drawing of randomly displaced supercells: 2 s on 4 vCPUs (AMD EPYC).", "r²SCAN single point, 62 runs: from 5 s (100 atoms, 4 k-points) to 13 s (100 atoms, 2×2×2 k-mesh) on 16 vCPUs, summing to 9.2 min.", "r²SCAN single point, 12 runs: from 10 s to 16 s (both of those: 60 atoms, 6 k-points) on 4 vCPUs (AMD EPYC), summing to 2.6 min.", "r²SCAN DFPT permittivity and Born charges with their ground state (20 atoms, 48 k-points, further k-points of its own for the field's response): 11 s on 16 vCPUs (AMD EPYC).", "phono3py and FourPhonon, phonon Boltzmann transport with three-phonon scattering and randomly sampled four-phonon processes, after a fit of force constants to given forces (20 atoms, 315 three-phonon q-points): 5.8 min on 16 vCPUs (Intel Xeon).", "Together these used 4.2 vCPU-hours."]}}